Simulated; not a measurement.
{"formula": "Y3Ir2PdIn3", "space_group": "P-62m", "property": "plasma frequency and Fermi velocity", "method": {"name": "r²SCAN", "program": "The DFT code and BoltzTraP2 26.3.1", "known_error": "In our tests on 28 metals, its plasma frequencies missed the measured ones by 13% in the median and were mostly too high, most of all in the magnets Fe and FeSn, at 1.7 and 2.6 times the measured."}, "notes": ["BoltzTraP2 interpolated the bands from 1464 irreducible k-points. The sums over the Fermi surface are at 300 K, without spin–orbit coupling. The plasma frequency is Drude's, unscreened. All electrons are taken to have one mean free path λ, which isn't calculated. Correlations that make electrons heavier are left out."], "structure": {"cell": {"a": 7.523, "c": 3.911}, "sites": [["Y", "3f", 0.4131, 0, 0], ["Ir", "2d", "1/3", "2/3", 0.5], ["Pd", "1a", 0, 0, 0], ["In", "3g", 0.7432, 0, 0.5]], "relaxed_in": "r²SCAN", "starting_structure": "a calculated one from the Open Quantum Materials Database"}, "values": {"plasma_frequency_eV": 3.86, "rms_fermi_velocity_1e5_m_per_s": 4.46, "resistivity_times_mean_free_path_1e-16_ohm_m2": 16.6, "lowest_plasma_frequency_eV": 3.05, "highest_plasma_frequency_eV": 5.11, "resistivity_times_mean_free_path_along_best_axis_1e-16_ohm_m2": 9.81, "resistivity_times_mean_free_path_along_worst_axis_1e-16_ohm_m2": 25.6}, "ground_state": {"method": "r²SCAN", "program": "dft", "energy_above_hull_meV_per_atom": 0, "magnetic_order": "none"}, "notes_on_the_results": {"notes": ["The plasma frequency is 3.05 eV in the ab plane and 5.11 along c, with a root mean square of 3.86. On their own k-mesh, these sums have 0.61 states per eV and atom at the Fermi level.", "The resistivity times λ is 25.6 × 10⁻¹⁶ Ω m² in the ab plane and 9.81 along c, with a harmonic mean of 16.6."]}, "run_times": {"this_property": ["r²SCAN single point with band energies, 2 runs (9 atoms, 270 k-points): 25 s (bands at 49 k-points) and 35 s (bands at 108 k-points) on 4 vCPUs (AMD EPYC).", "r²SCAN single point with band energies, 7 runs (9 atoms, 270 k-points): from 16 s (bands at 247 k-points) to 49 s (bands at 1,464 k-points) on 16 vCPUs (AMD EPYC), summing to 3.4 min.", "BoltzTraP2, band interpolation and Boltzmann transport, 5 runs (9 atoms, 7 bands): from 5 s (49 irreducible k-points) to 21 s (1,464 irreducible k-points) on 4 vCPUs (Intel Xeon), summing to 49 s.", "Together these used 61 vCPU-minutes."]}}